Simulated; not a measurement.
{"formula": "Nb2NiGe", "space_group": "P2_1/m", "property": "relaxed structure and formation energy", "method": {"name": "r²SCAN", "program": "dft", "known_error": "On magnetic metals in our tests, it missed measured formation enthalpies by 0.08 eV per atom and volumes by 2% on average. Its competing phases and elements may have used any of our builds. Put on one zero, their energies agreed within 0.13 meV per atom in nine of ten, but about one magnetic run in fifty ended in another state."}, "notes": ["A learned potential took the relaxation's first steps, and DFT finished it. No distortion of lower symmetry was looked for, except any that an order of spins or orbitals brings, so the crystal may be unstable against one.", "The hull is built from a list of measured and predicted phases of these elements, in the same method. Most of those were relaxed by a learned potential and then loosely by DFT, which in a few left the potential's cell as it was.", "In our tests the cohesive energies of 22 transition metals missed by 0.4 eV per atom on average, and a compound carries its elements' errors in proportion.", "The states at the Fermi level are averaged over about 0.1 eV.", "A label such as Nb1 counts that element's sites, in the structure's order.", "The formation energy is relative to bcc Nb, ferromagnetic fcc Ni and diamond Ge.", "Our list of phases has no other structure of this formula, so none was compared."], "caution": "Some of these results are doubtful; see the notes after them.", "structure": {"cell": {"a": 5.128, "b": 3.638, "c": 7.094, "beta": 110.25}, "sites": [["Nb", "2e", 0.1922, 0.25, 0.427], ["Nb", "2e", 0.2022, 0.25, 0.9206], ["Ni", "2e", 0.6589, 0.25, 0.2964], ["Ge", "2e", 0.6484, 0.25, 0.7873]], "relaxed_in": "r²SCAN", "before_relaxation": {"source": "a calculated one from the Alexandria database", "space_group": "P2_1/m", "cell": {"a": 5.176, "b": 3.673, "c": 7.092, "beta": 109.94}, "sites": [["Nb", "2e", 0.1901, 0.25, 0.4269], ["Nb", "2e", 0.1985, 0.25, 0.9196], ["Ni", "2e", 0.6566, 0.25, 0.2932], ["Ge", "2e", 0.6483, 0.25, 0.7869]]}}, "values": {"formation_energy_eV_per_atom": -0.387, "energy_above_hull_meV_per_atom": 77, "cohesive_energy_eV_per_atom": 5.74, "band_gap_eV": 0.0, "states_at_fermi_level_per_eV_per_atom": 0.79, "unenhanced_sommerfeld_coefficient_mJ_per_K2_per_mol_of_atoms": 1.87, "density_g_per_cm3": 8.48, "volume_Å3_per_atom": 15.52, "magnetic_order": "ferromagnetic", "kind_of_order_is_decided_in_this_method": false, "net_moment_μB_per_formula_unit": 0.45, "dimensions_of_bonding": 3, "is_polar": false, "nearest_neighbours_Å": {"Ni–Ge": 2.34, "Nb–Ni": 2.57}, "neighbours": {"Nb1": "4 Ni (1 at 2.57, 2 at 2.59 and 1 at 2.85 Å), 3 Ge (2 at 2.67 and 1 at 2.80 Å) and 7 Nb (2 at 3.11, 2 at 3.17 and 3 at 3.48 Å)", "Nb2": "3 Ni (2 at 2.64 and 1 at 2.88 Å), 4 Ge (3 at 2.66 and 1 at 2.76 Å) and 7 Nb at 3.17 to 3.48 Å", "Ni": "2 Ge at 2.34 Å and 7 Nb at 2.57 to 2.88 Å", "Ge": "2 Ni at 2.34 Å (102° apart) and 7 Nb at 2.66 to 2.80 Å"}, "shortest_distances_of_other_pairs_Å": {"Ni–Ni": 3.64, "Ge–Ge": 3.64}, "lowest_mixture_of_other_formulas": [{"formula": "Nb5Ge3", "space_group": "I4/mcm", "share_of_atoms": 0.667, "formation_energy_eV_per_atom": -0.555, "structure_is_from": "Alexandria"}, {"formula": "NbNi3", "space_group": "Pmmn", "share_of_atoms": 0.333, "formation_energy_eV_per_atom": -0.281, "structure_is_from": "the Materials Project"}], "energy_above_that_mixture_meV_per_atom": 77}, "notes_on_the_results": {"notes": ["The magnetic order is undecided, since the lowest states are too close to rank with confidence. DFT often gives a metal weak moments that the real one lacks, so this one's may not be real."]}, "run_times": {"relaxation_and_ground_state": ["The learned potential PET-OMat, first guess at the structure, which DFT may not use (8 atoms): 20 s on 4 vCPUs (AMD EPYC).", "r²SCAN single point, 16 runs (8 atoms): from 10 s (270 k-points, light settings) to 64 s (270 k-points, spin-polarised, light settings) on 4 vCPUs, summing to 7.5 min.", "r²SCAN single point, 16 runs: from 6 s (8 atoms, 700 k-points) to 50 s (16 atoms, 144 k-points, spin-polarised, light settings) on 16 vCPUs, summing to 7.2 min.", "r²SCAN relaxation, 5 runs: from 18 s (8 atoms, 300 k-points, 6 steps) to 60 s (16 atoms, 378 k-points, spin-polarised, 6 steps) on 16 vCPUs, summing to 3.2 min.", "r²SCAN single point with band energies (8 atoms, 756 k-points, bands at 481 k-points, spin-polarised): 30 s on 16 vCPUs (Intel Xeon).", "Together these used 3.4 vCPU-hours."]}}